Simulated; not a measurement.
{"formula": "HfIn", "space_group": "C2/m", "property": "orbital make-up of the electronic states", "method": {"name": "r²SCAN, with Löwdin's projections of the states", "program": "our DFT code", "known_error": "In our tests on 61 crystals, our DFT code and VASP agreed within 0.05 eV on a centre and 1 point on a share nine times in ten, but another choice of orbitals often changes a share by 10 to 60% of itself, and typically moves a centre by 0.1 eV, or by 0.3 for an early metal's d and 0.7 for a metal's p."}, "notes": ["Our DFT code projects the states on free atoms' orbitals, made orthogonal by Löwdin's method, and our own script averages over energy, so counts and shares are approximate.", "A shell's centre is the mean energy of the middle 80% of its filled states, over all its element's atoms, and its marks are the means around their 10% and 90% points. Its count includes its share of the bonds, so a formally empty shell has one too.", "Energies are from the Fermi level, and states are counted down to −17 eV. A shell may have gaps between its marks, so its centre is a mean and needn't be a level. Weight in a distant band can pull a mark far out, and the centre too.", "Densities of states are of both spins, and are converged to about 5%, except beside narrow peaks and in dips. Those at the Fermi level are averaged over about 0.1 eV, so beside a steep edge they take in its tail.", "The rest of the states lies in shells that aren't named, such as most elements' outer s, or in no orbital, as between the atoms. Most metals' empty p shells aren't projected on, so their neighbours' counts and shares take in part of that weight.", "These states are calculated without spin–orbit coupling, which would split Hf 5d and In 5p."], "structure": {"cell": {"a": 11.281, "b": 3.232, "c": 5.274, "beta": 114.78}, "sites": [["Hf", "4i", 0.1271, 0, 0.4408], ["In", "4i", 0.3759, 0, 0.0577]], "relaxed_in": "r²SCAN", "starting_structure": "a calculated one from the Alexandria database"}, "values": {"filled_shells": {"Hf 5d": {"electrons_per_atom": 3.1, "centre_eV": -1.88, "lower_mark_eV": -5.0, "upper_mark_eV": -0.5}, "In 5s": {"electrons_per_atom": 1.1, "centre_eV": -6.09, "lower_mark_eV": -8.9, "upper_mark_eV": -2.2}, "In 5p": {"electrons_per_atom": 2.2, "centre_eV": -3.33, "lower_mark_eV": -7.3, "upper_mark_eV": -0.9}}, "states_at_the_fermi_level_per_eV_per_atom": 0.5, "mean_states_per_eV_per_atom_in_ranges_from_the_fermi_level": {"−1.5 to 0 eV": 0.68, "−0.3 to 0 eV": 0.45, "0 to 0.3 eV": 0.57, "0 to 1.5 eV": 0.6}, "shares_at_the_fermi_level_percent": {"Hf 5d": 66, "In 5p": 22, "In 5s": 5, "the rest": 6}, "states_at_the_fermi_level_per_eV_per_atom_of_its_element": {"Hf 5d": 0.67, "In 5s": 0.054, "In 5p": 0.22}}, "ground_state": {"method": "r²SCAN", "program": "our DFT code", "energy_above_hull_meV_per_atom": 53, "magnetic_order": "none"}, "notes_on_the_results": {"notes": ["Within 1.5 eV of the Fermi level the density of states, per eV and atom and averaged over about 0.1 eV, is highest (1.01) at the upper end of that range. Within 1.5 eV of the Fermi level it is lowest (0.44) at −0.25 eV.", "The remaining notes are on the crystal's structure and ground state.", "The crystal lies 53 meV per atom above another structure of this formula, one built by analogy with a form of ZrIn, in space group P4/mmm."]}, "run_times": {"this_property": ["Our DFT code, r²SCAN single point with density of states (4 atoms, 1,152 k-points, 6,174-point k-mesh for the density of states): 18 s on 16 vCPUs (AMD EPYC)."]}}